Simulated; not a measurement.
{"formula": "Yb4OCl6", "space_group": "P6_3mc", "property": "lattice thermal conductivity", "of": {"temperature_K": 300}, "method": {"name": "the phonons' Boltzmann equation with three-phonon, four-phonon and isotope scattering, and wave-like tunnelling between branches, on forces from r²SCAN", "program": "The DFT code, phono3py 4.13 and FourPhonon 1.3, with our own scripts for the force constants", "known_error": "In our test of r²SCAN near 300 K on 7 crystals with such strongly damped phonons, it was typically a factor of 1.4 from the measured value, and mostly too low."}, "notes": ["The crystal is taken as perfectly ordered, and any mixing of its elements on one kind of site, as in a solid solution, would usually lower the conductivity, and greatly if their masses differ widely.", "The conductivity is a mean over directions, for the perfect lattice as it is at 0 K, whether or not that survives to this temperature.", "The force constants were fitted to the forces in 64 randomly displaced supercells, with Born charges found by perturbation theory with r²SCAN.", "The strongest bonds set the cubic forces' share, which says little of a loosely held atom.", "The carriers' medians are weighted by the heat that each mode carries, and that of the free path needn't be the product of the other two. These medians follow whichever modes still carry the heat, so more scattering can raise them.", "Branches are counted from the lowest at each wavevector.", "The phonons' mesh has 441 wavevectors, and a listed mode's share of the heat is that of all its equivalent wavevectors together. The modes nearest Γ also stand for the longer waves that the mesh misses, so their shares, and those of the lowest frequencies, depend on the mesh. The four-phonon rates are sampled at random, so the lifetime and share of a mode that is scattered mostly that way can be far off.", "Tunnelling between branches is in the conductivity, and is left out of the shares of the heat and of the medians.", "An element's sites are numbered in the order in which the structure lists them.", "Wavevectors q are in the reciprocal axes of the conventional cell.", "The values leave out spin–orbit coupling.", "The remaining notes are on the crystal's structure and ground state.", "r²SCAN binds trivalent Yb too weakly, by about 0.6 eV for each Yb atom beyond its usual error, and divalent YbCl₂ by 0.4, in our tests against measurement.", "r²SCAN puts ytterbium's filled 4f states too high, so the real gap may be much wider than r²SCAN's.", "With spin–orbit coupling a gap in r²SCAN is usually too narrow, so it needn't be nearer the real one than the gap without."], "caution": "Some of these results are doubtful; see the notes after them.", "structure": {"cell": {"a": 9.051, "c": 6.819}, "sites": [["Yb", "2b", "1/3", "2/3", 0], ["Yb", "6c", 0.1976, 0.8024, 0.4334], ["O", "2b", "1/3", "2/3", 0.3256], ["Cl", "6c", 0.1384, 0.8616, 0.0464], ["Cl", "6c", 0.4643, 0.5357, 0.7213]], "relaxed_in": "r²SCAN", "starting_structure": "a calculated one from the Materials Project"}, "values": {"conductivity_W_per_m_K": 0.57, "conductivity_by_axis_W_per_m_K": {"a": 0.56, "b": 0.56, "c": 0.6}, "isotopically_pure_conductivity_W_per_m_K": 0.58, "conductivity_in_100_nm_grains_W_per_m_K": 0.49, "conductivity_by_axis_within_one_100_nm_grain_W_per_m_K": {"a": 0.5, "b": 0.5, "c": 0.48}, "frequency_below_which_heat_is_carried_in_100_nm_grains_cm-1": {"50%": 25, "90%": 186}, "percent_of_heat_by_the_lowest_three_branches_in_100_nm_grains": 65, "lattice_thermal_diffusivity_mm2_per_s": 0.32, "isochoric_heat_capacity_MJ_per_m3_K": 1.77, "heat_carriers": {"median_free_path_nm": 16, "median_speed_km_per_s": 1.5, "median_lifetime_ps": 10, "percent_of_heat_capacity_that_carries_half_the_heat": 0.28}, "frequency_below_which_heat_is_carried_cm-1": {"50%": 22, "90%": 158}, "percent_of_heat_by_frequency_cm-1": {"0 to 25": 53, "25 to 50": 24, "50 to 75": 7, "75 to 100": 3, "100 to 125": 1, "125 to 150": 2, "150 to 175": 2, "175 to 200": 3, "200 to 225": 1, "over 225": 4}, "percent_of_heat_by_branch": {"1": 17, "2": 25, "3": 31, "4": 0, "5": 2, "6": 0, "7 to 66": 25}, "modes_that_carry_the_most_heat": [{"branch": 3, "at": "q = (1/7, 0, 1/9)", "equivalent_wavevectors": 12, "frequency_cm-1": 26, "speed_km_per_s": 2.9, "lifetime_ps": 12, "percent_of_heat": 10.1}, {"branch": 3, "at": "q = (0, 0, 1/9)", "equivalent_wavevectors": 2, "frequency_cm-1": 19, "speed_km_per_s": 3.4, "lifetime_ps": 42, "percent_of_heat": 9.0}, {"branch": 3, "at": "q = (1/7, 0, 0)", "equivalent_wavevectors": 6, "frequency_cm-1": 20, "speed_km_per_s": 3.2, "lifetime_ps": 15, "percent_of_heat": 9.0}, {"branch": 2, "at": "q = (1/7, 0, 1/9)", "equivalent_wavevectors": 12, "frequency_cm-1": 15, "speed_km_per_s": 1.8, "lifetime_ps": 24, "percent_of_heat": 7.4}, {"branch": 1, "at": "q = (1/7, 0, 0)", "equivalent_wavevectors": 6, "frequency_cm-1": 9, "speed_km_per_s": 1.5, "lifetime_ps": 30, "percent_of_heat": 3.8}, {"branch": 1, "at": "q = (1/7, 0, 1/9)", "equivalent_wavevectors": 12, "frequency_cm-1": 13, "speed_km_per_s": 1.5, "lifetime_ps": 15, "percent_of_heat": 3.3}, {"branch": 2, "at": "q = (1/7, 0, 0)", "equivalent_wavevectors": 6, "frequency_cm-1": 10, "speed_km_per_s": 1.5, "lifetime_ps": 20, "percent_of_heat": 2.9}, {"branch": 2, "at": "q = (1/7, 1/7, 1/9)", "equivalent_wavevectors": 12, "frequency_cm-1": 20, "speed_km_per_s": 1.6, "lifetime_ps": 10, "percent_of_heat": 2.1}], "heat_capacity_weighted_anharmonic_linewidth_percent_of_frequency": 7.2, "cubic_forces_at_classical_thermal_displacements_percent_of_harmonic": 21, "four_phonon_percent_of_heat_carrying_phonons_scattering": 19, "tunnelling_percent_of_conductivity": 36}, "ground_state": {"method": "r²SCAN", "program": "dft", "energy_above_hull_meV_per_atom": 0, "magnetic_order": "none"}, "notes_on_the_results": {"notes": ["The conductivity would be 19% higher without four-phonon scattering, and unchanged in the relaxation-time approximation.", "Our own correction for the longest sound waves, which phono3py's mesh samples poorly, gives 12% of the conductivity.", "The grains' walls are taken to scatter every phonon. The conductivity in grains includes 0.21 W/(m K) of tunnelling, which was calculated again with the walls' scattering added to the modes' widths. The values by axis within one grain include tunnelling.", "Tunnelling isn't calculated again for the mean values without four-phonon scattering and with one isotope of each element, but is held at 0.21 W/(m K).", "By the fitted force constants, the lowest optical mode at Γ is 36 cm⁻¹, moving the atoms mostly perpendicular to c, with 91% of its kinetic energy on Yb (77% on Yb1 and 14% on Yb2); and the lowest mode of the waves that double the cell, at M, is 25 cm⁻¹, moving the atoms mostly along c, with 78% of its kinetic energy on Yb (53% on Yb2 and 25% on Yb1) and 20% on Cl (11% on Cl2). Under 40 cm⁻¹ the fit can be off by tens of cm⁻¹, and can hide a weak instability. A mode can be low because its atoms are heavy, so these shares needn't show which atom is held most loosely.", "At 300 K its phonons are strongly damped. Heat then also shifts their frequencies, which is left out, and can change the value by a third or more.", "A separate calculation of its harmonic spectrum, by frozen waves, found no imaginary mode at its own wavevectors.", "The remaining notes are on the crystal's structure and ground state.", "The ground state's band edges weren't searched for again with spin–orbit coupling, so its gap with that may be too wide."]}, "run_times": {"this_property": ["Drawing of randomly displaced supercells: 2 s on 4 vCPUs (AMD EPYC).", "r²SCAN single point, 68 runs: from 18 s (66 atoms, 4 k-points) to 1.8 min (110 atoms, 9 k-points) on 16 vCPUs (AMD EPYC), summing to 42 min.", "r²SCAN DFPT permittivity and Born charges with their ground state (22 atoms, 80 k-points, 96-point k-mesh for the field's response in a reduced basis): 9.0 min on 16 vCPUs (AMD EPYC).", "phono3py and FourPhonon, phonon Boltzmann transport with three-phonon scattering and randomly sampled four-phonon processes, after a fit of force constants to given forces (22 atoms, 441 three-phonon q-points): 5.7 min on 16 vCPUs (AMD EPYC).", "Together these used 15 vCPU-hours."]}}